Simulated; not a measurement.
{"formula": "DyP", "space_group": "Fm-3m", "property": "Seebeck coefficient against doping and temperature", "of": {"carriers": "electrons"}, "method": {"name": "Boltzmann equation at a constant relaxation time, on r²SCAN's bands with spin–orbit coupling", "program": "VASP 6.6.1 and BoltzTraP2 26.3.1", "known_error": "In our tests on six undoped semimetals at 300 K, it had the wrong sign in four, and missed the measured coefficients by 9 to 177 μV/K. In later tests with our DFT code on ScAs and WSi₂, whose bands overlap by over 1 eV, it had the right signs, and missed their small coefficients by up to 7 μV/K. Our only test on a doped crystal whose bands overlap by over 0.1 eV in r²SCAN was Cu₃SbSe₄, which is really a semiconductor, and there it missed measured coefficients by up to 340 μV/K."}, "notes": ["The bands are VASP's, with its own PAW files, since our DFT code can't give spin–orbit coupling with the PAW files that we made to hold 4f in the core. So their gap without the coupling can differ from the ground state's.", "BoltzTraP2 interpolated the bands from 478 k-points that symmetry leaves distinct, and misses further points near the edges by about 1 meV.", "Each mass is that of one parabolic band with as many electrons and the same conductivity or Seebeck coefficient. Those are of the electrons alone, and count the undoped crystal's own among them.", "While one sign of carrier conducts, the coefficient depends on how the relaxation time changes with energy, and not on its length. The second set of values has scattering in proportion to the density of states, which in doped crystals missed measurements by more, nearly always falling short, and sometimes had the wrong sign. Among undoped semimetals it had the measured sign in CoSi, NbP, NbAs, TaAs and ScAs, but on r²SCAN's bands not in Fe₂VAl.", "Doping only moves the Fermi level in the static crystal's bands, which is crude at 10²¹ per cm³. Phonon drag and polarons are left out, and whether the crystal can be so doped or so heated isn't calculated.", "The remaining notes are on the crystal's structure and ground state.", "Dy is calculated as trivalent, with its 4f electrons held in the core, so their moment and levels are left out. Its PAW file is pslibrary's, regenerated with an added f projector that was set by agreement with VASP."], "caution": "Some of these results are doubtful; see the notes after them.", "structure": {"cell": {"a": 5.665}, "sites": [["Dy", "4a", 0, 0, 0], ["P", "4b", 0.5, 0.5, 0.5]], "relaxed_in": "r²SCAN", "starting_structure": "a calculated one from the Materials Project"}, "values": {"net_doping_per_cm3": [1e+18, 1e+19, 1e+20, 1e+21], "seebeck_coefficient_microvolt_per_K": {"300 K": [-4, -4, -6, -14], "600 K": [-9, -9, -11, -27], "900 K": [-12, -13, -16, -38]}, "seebeck_coefficient_with_scattering_by_density_of_states_microvolt_per_K": {"300 K": [-5, -5, -5, -8], "600 K": [-10, -10, -11, -16], "900 K": [-15, -15, -16, -21]}, "conductivity_over_relaxation_time_1e18_per_ohm_m_s": {"300 K": [77, 78, 79, 110], "600 K": [79, 79, 81, 110], "900 K": [82, 83, 84, 120]}, "undoped_seebeck_coefficient_microvolt_per_K": {"300 K": -4, "600 K": -9, "900 K": -12}, "undoped_seebeck_coefficient_with_scattering_by_density_of_states_microvolt_per_K": {"300 K": -5, "600 K": -10, "900 K": -15}, "undoped_conductivity_over_relaxation_time_1e18_per_ohm_m_s": {"300 K": 77, "600 K": 79, "900 K": 82}, "undoped_carriers_of_each_sign_per_cm3": {"300 K": 3.1e+20, "600 K": 3.3e+20, "900 K": 3.6e+20}, "fermi_level_above_the_conduction_band_bottom_eV": {"300 K": [0.35, 0.35, 0.38, 0.63], "600 K": [0.35, 0.35, 0.38, 0.63], "900 K": [0.35, 0.35, 0.38, 0.62]}, "conductivity_mass_in_electron_masses": {"300 K": [0.19, 0.19, 0.2, 0.26], "600 K": [0.2, 0.2, 0.2, 0.27], "900 K": [0.21, 0.21, 0.21, 0.27]}, "seebeck_mass_in_electron_masses": {"300 K": [0.46, 0.46, 0.47, 0.58], "600 K": [0.47, 0.47, 0.48, 0.59], "900 K": [0.49, 0.49, 0.5, 0.6]}, "highest_power_factor_over_relaxation_time_1e10_W_per_m_K2_s": {"300 K": 2.1, "600 K": 8.1, "900 K": 17}, "doping_at_that_power_factor_per_cm3": {"300 K": 1e+21, "600 K": 1e+21, "900 K": 1e+21}, "seebeck_coefficient_at_that_power_factor_microvolt_per_K": {"300 K": -14, "600 K": -27, "900 K": -38}, "overlap_of_these_bands_eV": 0.73}, "ground_state": {"method": "r²SCAN", "program": "our DFT code", "energy_above_hull_meV_per_atom": 0, "magnetic_order_without_4f_moments": "none"}, "notes_on_the_results": {"notes": ["The undoped crystal's own electrons and holes change the coefficient by 10 μV/K or more up to 10²⁰ per cm³ at 300 K, up to 10²⁰ at 600 K and up to 10²¹ at 900 K, and the second set's often at heavier doping and lower temperature too. Those values hang on the overlap, and on giving electrons and holes the same relaxation time. r²SCAN can close a real gap. In our DFT code and without spin–orbit coupling, HSE06 gives these bands no gap.", "The bands have an overlap of 0.73 eV, against an overlap of 0.67 eV without spin–orbit coupling. A narrow gap or an overlap can change much with the method, and these results with it. The 4f electrons of Dy are held in the core. That leaves out their moments, which would scatter the carriers, and their levels, which may lie in the gap and trap them.", "Within 0.3 eV of their bottom, the conduction bands have minima at X (3 valleys). Valleys with a barrier of under 15 meV between them count as one.", "If the real crystal has a gap, even HSE06 may leave it too narrow or closed, since the structure was relaxed without one, which can move the bonds that set it.", "The undoped values hang on the overlap, and the coefficient above all on the assumption that electrons and holes have the same relaxation time.", "The highest power factor is sought among the dopings of 10¹⁷ to 10²¹ per cm³ that give the coefficient the carriers' own sign, and leave the Fermi level within 0.5 eV of the overlap. At 300, 600 and 900 K it is still rising at one of those limits. At 300, 600 and 900 K its coefficient is under 100 μV/K in size, so the carriers' own conduction of heat would leave a poor thermoelectric."]}, "run_times": {"this_property": ["VASP, r²SCAN single point, 2 runs (2 atoms): 9 s (5×5×5 k-mesh, light settings) and 26 s (13×13×13 k-mesh) on 4 vCPUs (AMD EPYC).", "VASP, r²SCAN single point with band energies (2 atoms, 1,024 k-points, bands at 353 k-points): 66 s on 4 vCPUs (AMD EPYC).", "VASP, r²SCAN+SOC single point with band energies, 4 runs (2 atoms, 10×10×10 k-mesh): from 1.9 min (bands at 35 k-points) to 6.3 min (bands at 241 k-points) on 4 vCPUs (AMD EPYC), summing to 14 min.", "BoltzTraP2, band interpolation and Boltzmann transport (2 atoms, 4 bands, 478 irreducible k-points): 29 s on 4 vCPUs (AMD EPYC).", "BoltzTraP2, band interpolation and search for valleys (2 atoms, 4 bands, 478 irreducible k-points): 40 s on 4 vCPUs (AMD EPYC).", "Together these used 68 vCPU-minutes."]}}